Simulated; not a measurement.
{"formula": "MnZrF6", "space_group": "R-3", "property": "magnetocrystalline anisotropy and orbital moments", "method": {"name": "r²SCAN with spin–orbit coupling, in the projected form, by second variation", "program": "dft", "known_error": "On insulators with first-row d³ or high-spin d⁵ ions in our tests, it missed the measured anisotropy by up to 0.35 meV per magnetic atom. On eight of those in the DFT code, second variation missed by up to 0.13 meV, which was half of that crystal's measured value, and gave the wrong sign for one with a tiny anisotropy. r²SCAN has no unique form for spins that can tilt. On 60 random magnets with small cells, in the DFT code but with older PAW data and coarser k-meshes, the spin–orbit part in its multicollinear form, which we trust less, differed from the projected form's by a median of 21%, and had the other sign for 6. In the projected form, second variation came within 10% of self-consistent runs for 56 of the 58 of those that had both."}, "notes": ["Spin–orbit coupling is added to the collinear state by second variation. In r²SCAN the spin moments within atomic spheres are Mn ±4.27 μB. This calculation leaves out the U, so its moments and gap differ from the ground state's. Without spin–orbit coupling, and on a rough k-mesh, the gap is about 3.9 eV.", "The anisotropy is for 0 K, and includes the dipolar energy.", "The remaining notes are on the crystal's structure and ground state.", "In our tests on five chlorides and bromides, the gap in r²SCAN with a U was up to 1.5 eV too narrow. We have tested no fluoride, whose gap may be several eV too narrow.", "r²SCAN+U can choose the wrong magnetic order, or give one to a crystal that really has none."], "caution": "Some of these results are doubtful; see the notes after them.", "values": {"anisotropy_constant_MJ_per_m3": -0.073, "anisotropy_energy_meV_per_magnetic_atom": -0.06, "easy_plane_at_right_angles_to": "c", "direction_is_clear_of_the_known_error": false}, "structure": {"cell": {"a": 5.638, "c": 14.337}, "sites": [["Mn", "3a", 0, 0, 0], ["Zr", "3b", 0, 0, 0.5], ["F", "18f", 0.0079, 0.4286, 0.2479]], "relaxed_in": "r²SCAN+U (U = 1.7 eV on Mn)", "starting_structure": "a guess, made by putting other elements into another crystal's structure, and relaxing or resizing it with learned potentials"}, "ground_state": {"method": "r²SCAN+U", "program": "dft", "energy_above_hull_meV_per_atom": 16, "magnetic_order": "antiferromagnetic"}, "notes_on_the_results": {"notes": ["In the calculated order, spins are parallel out to 5.64 Å, and opposed in all of the Mn–Mn pairs at 5.78 Å and in all at 8.08 Å. The real crystal's pattern can be another.", "The spins come out lying in the plane at right angles to c. Along c they cost 0.060 meV per magnetic atom more, so K = −0.073 MJ/m³. In our tests on insulators semilocal functionals have missed by as much as this K, so which direction is easiest is in some doubt.", "In meV per magnetic atom, the energy along a less that along c is made of −0.003 from spin–orbit coupling in second variation and −0.057 from the dipolar fields between the atoms (without a sample's shape). Half the change in each element's spin–orbit energy is Mn −0.001, Zr −0.002, F +0.000. That splits what two elements cause together equally between them, and would add up to the first part if second order were exact.", "Orbital moments projected on orthogonalised (Löwdin) atomic orbitals are all under 0.002 μB.", "The dipolar part is summed over the spin density of the run without spin–orbit coupling. It leaves out each atom's field on itself, taking an atom to be all the points that lie nearest to it.", "In its projected form, r²SCAN sees the spin density only along the direction that is being tested, so a tilt of the spins away from that direction has no exchange field.", "The finest k-mesh has 256 points, with a smearing of 0.05 eV. The directions are compared by their free energies at that smearing. The PAW data and the cutoff, of 627 eV, are the defaults of the DFT code.", "The remaining notes are on the crystal's structure and ground state.", "The crystal lies 16 meV per atom above another structure of this formula, one from our own calculations in space group C2/m."]}, "run_times": {"this_property": ["r²SCAN single point (16 atoms, 32 k-points, spin-polarised): 20 s on 4 vCPUs (Intel Xeon).", "NumPy and SciPy, dipolar sum over the spin density: 20 s on 4 vCPUs (Intel Xeon).", "r²SCAN single point with force-theorem magnetic anisotropy, continued from the converged state, 2 runs (16 atoms, 32 k-points, spin-polarised): 56 s and 2.3 min (256-point k-mesh for the non-self-consistent bands) on 4 vCPUs (Intel Xeon).", "Together these used 16 vCPU-minutes."]}}